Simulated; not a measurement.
{"formula": "LaMg3Zn3", "space_group": "P6_3/m", "property": "optical response and colour of a metal", "method": {"name": "r²SCAN", "program": "dft", "known_error": "In our tests on 21 metals, its reflectance near 633 nm missed the measured one by 4 percentage points in the median, but by 19 to 28 in copper, TiN and AuAl₂, and in an earlier test by 38 in VN."}, "notes": ["The spectrum is that of independent particles, without local fields or spin–orbit coupling. The free electrons' damping isn't calculated, but taken as 0.1 eV. The transitions between bands are smeared by 0.1 eV, and their lifetimes, which would smooth peaks and dips, are left out.", "A reflectance is a flat surface's at normal incidence, and the colour is that of its mirror reflection in daylight. They and ε are means over polarisations. The film is free-standing and has that mean ε, and the sunlight is AM1.5G. The sphere is far smaller than the wavelength, and a value for a range is a mean over photon energy.", "r²SCAN misplaces the f levels of La, so the transitions from or to them are unreliable.", "The lowest plasmon is taken as the first energy at which ε₁ rises through zero with an ε₂ under 2, or under 5 if that zero is sharp. The strongest peak of energy loss can lie far higher. Over 8 eV ε₁ often grazes zero, so the plasmon can be many eV wide, and another zero could have counted. Its energy hasn't been tested against measurement."], "structure": {"cell": {"a": 8.649, "c": 4.658}, "sites": [["La", "2c", "1/3", "2/3", 0.25], ["Mg", "6h", 0.2592, 0.0322, 0.25], ["Zn", "6h", 0.4673, 0.3973, 0.25]], "relaxed_in": "r²SCAN", "starting_structure": "a calculated one from the Alexandria database"}, "values": {"unscreened_plasma_energy_of_free_electrons_eV": 3.55, "least_unscreened_plasma_energy_over_polarisations_eV": 3.42, "polarisation_of_plasmon_and_onset": "along c", "lowest_plasmon_eV": 12.09, "interband_onset_eV": null, "reflectance_percent": {"450 nm": 72, "550 nm": 71, "633 nm": 72, "650 nm": 72}, "permittivity_at_633_nm": {"ε1": -18, "ε2": 25}, "interband_ε2": {"0.5 eV": 100, "0.75 eV": 66, "1 eV": 53, "1.25 eV": 42, "1.5 eV": 38, "2 eV": 23, "3 eV": 7.6, "5 eV": 4.1}, "plasmonic_quality_−ε1/ε2_at_633_nm": 0.7, "colour_CIELAB": {"L*": 88, "a*": 1, "b*": -1, "C*": 1}, "sunlight_absorbed_by_an_opaque_piece_percent": 28, "daylight_through_a_10_nm_film_percent": 19, "width_of_hyperbolic_range_eV": 0.0, "absorption_of_a_small_sphere_in_water_um2_per_um3": {"400 to 700 nm": 13, "700 to 1350 nm": 3.4}, "mean_interband_ε2_from_800_to_2500_nm": 55}, "ground_state": {"method": "r²SCAN", "program": "dft", "energy_above_hull_meV_per_atom": 94, "magnetic_order": "none"}, "notes_on_the_results": {"notes": ["The free electrons' plasma energy is 3.55 eV (3.4 across c and 3.8 along c). The plasmon is given for light polarised along c, where the crystal conducts best. With the transitions between bands, the lowest plasmon lies at 12.09 eV, where that polarisation's ε₁ rises through zero and ε₂, with the free electrons' part, is 0.27.", "For light polarised along c, the ε₂ of the transitions between bands is already over 1 at 0.3 eV, the lowest energy that is looked at, so no onset is given. A clear window, in which it stays under 1 just above the plasmon, is looked for only where the plasmon lies under 5 eV.", "At 633 nm, depending on the polarisation, it reflects 73% across c and 70% along c, a contrast of 3 points.", "The absorption of a small sphere of it in water has no strong, clear peak between 0.5 and 5 eV, but rises to 134 μm² per μm³ by 5 eV. The sphere's plasmon needs ε₁ near −3.5 and a small ε₂."]}, "run_times": {"this_property": ["r²SCAN single point with independent-particle optics (14 atoms, 250 k-points, 188 bands, k·p interpolation between the k-points): 3.0 min on 4 vCPUs (Intel Xeon)."]}}